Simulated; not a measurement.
{"reaction": "[Al(NHtBu)3]2 → 2 Al(NHtBu)3", "what": "Splitting the dimer of tris(tert-butylamido)aluminium, in the gas", "ligands": {"NHtBu": "tert-butylamido"}, "about": "Each species is calculated as one uncharged molecule in vacuum, in its lowest form found, whatever its form in a real solid, liquid or vapour. Molecules are chosen to fill series, and some have never been made.", "series": ["Splitting the dimer of M(NHtBu)3, in the gas", "Splitting the dimer of AlZ3, in the gas"], "method": {"program": "The DFT code, in Gaussian basis sets, with all electrons and scalar relativity (X2C).", "structures": "Shapes, conformers and spins were searched with the learned potential OrbMol-v2. The lowest few of each spin were then relaxed in PBE0-D3(BJ), which also gave the harmonic vibrations. That used x2c-TZVPPall on C and H, and the energies' basis on other atoms.", "energies": "Single points on those structures, each with a search for lower electronic states, in x2c-TZVPPall (quadruple zeta from K on) with added diffuse functions, and with no counterpoise correction. Open shells are unrestricted, and so is a singlet where that lowers it. Each species has the spin that is lowest in ωB97M-V, which is the main method. ωB97M(2) is a double hybrid.", "thermal_terms": "An ideal gas at 1 bar, of rigid rotors with PBE0-D3(BJ)'s unscaled harmonic vibrations. The entropy of modes under about 100 cm⁻¹ is damped by Grimme's formula. Only one conformer counts, so entropies and free energies of floppy molecules are rough. All the methods share these terms, and the spin–orbit shift.", "charges_and_bond_orders": "Intrinsic charges and spin populations come from the DFT code's own form of intrinsic atomic orbitals, and bond orders are Wiberg–Mayer indices in similar orbitals.", "spin_orbit_coupling": "Only degenerate radicals' first-order lowering is counted, from their PBE0 orbitals, or for a free atom from the DFT code's built-in PBE atom."}, "check_against_measurements": "This reaction counts as unchecked, as the check had too few cases like it. On 20 measured enthalpies of splitting dimers (halides of Li, Na, K, Al, Ga, In, Sn and Fe, and Al2Me6), ωB97M-V is off by a mean of 5 kJ/mol (3.1%), and passes the marks that were set beforehand.", "check_of_the_search": "Of 139 random reactions that were searched again, with 2.5 times the effort and other random starts, 0 of 263 species and 2 of 32 saddles came out over 4 kJ/mol lower. The largest fall in a barrier was 41 kJ/mol (13%). The reaction enthalpies moved by a mean of 0.1 kJ/mol (0.04%). That leaves out 1 whose repeat hadn't ended.", "products_less_reactants": {"enthalpy_at_298_K_kJ_per_mol": {"ωB97M-V": 237.0, "PBE0-D3(BJ)": 238.4, "r²SCAN-D4": 225.5, "ωB97M(2)": 222.1}, "agreement": "The 4 values agree on its sign. They span 16 kJ/mol, or 7% of ωB97M-V's.", "its_parts_kJ_per_mol": {"ωB97M-V electronic energy": 242.6, "spin–orbit shift": 0.0, "PBE0-D3(BJ) zero-point energy": -7.6, "heating to 298 K": 1.9}, "PBE0-D3(BJ)_entropy_at_298_K_J_per_mol_K": 242, "ωB97M-V_Gibbs_energy_at_1_bar_kJ_per_mol": {"298 K": 165, "500 K": 116, "700 K": 68}, "D3(BJ)_dispersion's_part_of_PBE0's_value_kJ_per_mol": 85.2}, "ceilings_on_the_rate": {"method": "A rough ceiling, as no path was searched: the equilibrium constant, times the rate at which the two products would rejoin if every collision of hard spheres 5 Å across did so, and at most kT/h. A barrier to rejoining, a change of spin or the need to line up makes the real rate lower, perhaps by powers of ten. It's the forward rate alone, in the high-pressure limit, so a small molecule at a reactor's pressure can be far slower, and a surface far faster. The rates aren't checked against measurements, and an error of 10 kJ/mol changes one 8-fold at 300 °C. The methods share their entropies, whose error can be tenfold too, and isn't in the spread.", "200 °C": {"log10_of_the_rate_per_s": {"ωB97M-V": -4.3, "PBE0-D3(BJ)": -4.4, "r²SCAN-D4": -3.0, "ωB97M(2)": -2.6}, "spread_across_methods_in_powers_of_ten": 1.8, "in_ωB97M-V": {"set_by": "the products' parting", "ΔH_kJ_per_mol": 235, "log10_of_the_prefactor_of_exp(−ΔH/RT)_per_s": 21.7}}, "300 °C": {"log10_of_the_rate_per_s": {"ωB97M-V": 0.2, "PBE0-D3(BJ)": 0.1, "r²SCAN-D4": 1.3, "ωB97M(2)": 1.6}, "spread_across_methods_in_powers_of_ten": 1.5, "in_ωB97M-V": {"set_by": "the products' parting", "ΔH_kJ_per_mol": 234, "log10_of_the_prefactor_of_exp(−ΔH/RT)_per_s": 21.5}}, "400 °C": {"log10_of_the_rate_per_s": {"ωB97M-V": 3.4, "PBE0-D3(BJ)": 3.3, "r²SCAN-D4": 4.3, "ωB97M(2)": 4.5}, "spread_across_methods_in_powers_of_ten": 1.3, "in_ωB97M-V": {"set_by": "the products' parting", "ΔH_kJ_per_mol": 232, "log10_of_the_prefactor_of_exp(−ΔH/RT)_per_s": 21.4}}}, "species": [{"species": "[Al(NHtBu)3]2", "name": "tris(tert-butylamido)aluminium dimer", "formula": "C24H60Al2N6", "spin": "singlet", "starts_relaxed": {"by the learned potential": 80, "by DFT, until clearly higher": 3}, "in_PBE0-D3(BJ)": {"bonds_to_the_centre": [{"ligand": "NHtBu", "count": 4, "distances_Å": {"Al–N": 1.81}, "bond_order": 0.81, "relaxed_force_constant_N_per_m": 310, "ligand's_intrinsic_charge_e": -0.42}, {"ligand": "NHtBu", "count": 2, "binds": "bridging", "distances_Å": {"Al–N": [1.95, 1.968]}, "sum_of_those_bonds'_orders": 1.01, "ligand's_intrinsic_charge_e": -0.28}], "angles_degrees": {"N–Al–N": [86, 102, 112, 114, 120, 121]}, "distance_between_the_centres_Å": 2.866, "bond_order_between_the_centres": 0.04, "centre's_charge_e": {"intrinsic": 1.11, "Bader": 2.48}, "dipole_moment_D": 0.0, "highest_filled_level_eV": -5.8, "orbital_gap_eV": 5.45, "zero_point_energy_kJ_per_mol": 2192.1, "entropy_at_298_K_J_per_mol_K": 1003, "strongest_harmonic_infrared_bands_[cm⁻¹,km/mol]": [[866, 262], [1267, 381], [1404, 263], [3034, 297], [3124, 353]], "atoms_Å": "Al 0.000 0.000 0.000; C 2.296 -0.684 3.435; C 2.275 -0.332 1.949; C 2.592 1.149 1.786; C 3.348 -1.157 1.230; N 0.955 -0.619 1.407; H 1.541 -0.107 3.972; H 2.078 -1.746 3.580; H 3.272 -0.480 3.882; H 2.511 1.451 0.740; H 3.607 1.366 2.125; H 1.903 1.755 2.376; H 3.122 -2.222 1.307; H 3.381 -0.899 0.169; H 4.343 -0.987 1.652; H 0.641 -1.509 1.770; C 1.955 2.577 -2.314; C 1.012 1.394 -2.551; C 1.486 0.631 -3.789; C -0.390 1.932 -2.813; N 1.018 0.510 -1.397; H 2.974 2.222 -2.143; H 1.974 3.259 -3.169; H 1.642 3.136 -1.430; H 1.549 1.284 -4.663; H 2.479 0.208 -3.614; H 0.809 -0.192 -4.023; H -1.125 1.125 -2.862; H -0.419 2.469 -3.763; H -0.686 2.644 -2.039; H 1.936 0.090 -1.320; C 0.085 -3.142 -1.160; C -1.289 -2.482 -1.227; C -1.495 -1.879 -2.606; C -2.363 -3.523 -0.937; N -1.364 -1.404 -0.206; H 0.872 -2.418 -1.378; H 0.156 -3.955 -1.886; H 0.271 -3.559 -0.167; H -2.451 -1.357 -2.666; H -1.467 -2.661 -3.366; H -0.700 -1.164 -2.819; H -2.353 -4.309 -1.695; H -3.355 -3.071 -0.926; H -2.196 -3.995 0.034; H -1.288 -1.884 0.690; Al -2.858 -0.189 0.104; C -5.448 -1.341 -1.686; C -5.136 0.143 -1.840; C -6.211 0.958 -1.113; C -5.164 0.504 -3.324; N -3.815 0.431 -1.301; H -5.363 -1.648 -0.641; H -4.757 -1.941 -2.281; H -6.462 -1.560 -2.024; H -5.988 2.026 -1.183; H -7.206 0.788 -1.533; H -6.240 0.693 -0.054; H -4.407 -0.066 -3.867; H -4.951 1.568 -3.463; H -6.140 0.299 -3.769; H -3.504 1.323 -1.661; C -4.813 -2.769 2.414; C -3.869 -1.588 2.654; C -4.342 -0.827 3.894; C -2.467 -2.127 2.915; N -3.874 -0.701 1.502; H -5.831 -2.412 2.244; H -4.833 -3.453 3.267; H -4.500 -3.326 1.529; H -4.405 -1.483 4.766; H -5.334 -0.403 3.720; H -3.663 -0.005 4.129; H -1.732 -1.321 2.967; H -2.438 -2.668 3.863; H -2.171 -2.836 2.138; H -4.792 -0.279 1.428; C -1.360 1.689 2.709; C -1.568 2.292 1.330; C -0.494 3.334 1.040; C -2.941 2.952 1.266; N -1.494 1.215 0.308; H -0.404 1.167 2.768; H -1.389 2.471 3.470; H -2.154 0.973 2.923; H -0.663 3.807 0.069; H -0.502 4.119 1.798; H 0.498 2.881 1.026; H -3.012 3.764 1.992; H -3.129 3.370 0.273; H -3.728 2.227 1.485; H -1.570 1.696 -0.587"}}, {"species": "Al(NHtBu)3", "name": "tris(tert-butylamido)aluminium", "formula": "C12H30AlN3", "spin": "singlet", "starts_relaxed": {"by the learned potential": 48, "by DFT, until clearly higher": 2}, "in_PBE0-D3(BJ)": {"bonds_to_the_centre": [{"ligand": "NHtBu", "count": 3, "distances_Å": {"Al–N": 1.781}, "bond_order": 0.89, "relaxed_force_constant_N_per_m": 360, "ligand's_intrinsic_charge_e": -0.39}], "angles_degrees": {"N–Al–N": [120]}, "centre's_charge_e": {"intrinsic": 1.16, "Bader": 2.44}, "dipole_moment_D": 0.02, "highest_filled_level_eV": -6.1, "orbital_gap_eV": 5.71, "zero_point_energy_kJ_per_mol": 1092.3, "entropy_at_298_K_J_per_mol_K": 623, "strongest_harmonic_infrared_bands_[cm⁻¹,km/mol]": [[1059, 170], [1273, 475], [1405, 171], [3035, 202], [3128, 270]], "atoms_Å": "Al 0.000 0.000 0.000; C 2.813 2.556 -1.238; C 1.807 2.420 -0.095; C 2.430 2.961 1.193; C 0.568 3.238 -0.426; N 1.458 1.019 0.084; H 3.118 3.596 -1.384; H 2.380 2.185 -2.168; H 3.711 1.969 -1.027; H 3.320 2.384 1.457; H 2.727 4.007 1.087; H 1.720 2.881 2.018; H 0.830 4.288 -0.562; H 0.106 2.886 -1.351; H -0.163 3.179 0.385; H 2.292 0.498 0.312; C 0.841 -3.441 1.887; C 1.159 -2.731 0.570; C 2.511 -2.046 0.691; C 1.221 -3.762 -0.558; N 0.120 -1.754 0.282; H -0.132 -3.935 1.828; H 0.804 -2.720 2.705; H 1.590 -4.201 2.123; H 3.290 -2.778 0.909; H 2.504 -1.314 1.502; H 2.777 -1.545 -0.243; H 1.457 -3.271 -1.504; H 0.256 -4.263 -0.670; H 1.977 -4.526 -0.362; H -0.770 -2.227 0.222; C -3.847 1.007 0.506; C -2.961 0.304 -0.523; C -3.074 -1.201 -0.329; C -3.441 0.661 -1.931; N -1.582 0.736 -0.355; H -3.524 0.753 1.517; H -4.896 0.724 0.392; H -3.777 2.092 0.392; H -2.759 -1.486 0.678; H -2.464 -1.734 -1.062; H -4.108 -1.524 -0.458; H -3.361 1.739 -2.098; H -2.825 0.158 -2.678; H -4.484 0.373 -2.085; H -1.532 1.736 -0.481"}}], "notes_on_the_results": {"remarks": ["The dimer is bridged by 2 NHtBu."]}, "run_times": ["search over shapes, conformers and spins, with the learned potential OrbMol-v2, 2 runs (46 to 92 atoms): 551 to 3,157 s each on 4 vCPUs (AMD EPYC).", "PBE0-D3(BJ) relaxations and vibrations, in the DFT code (92 atoms): 129 s on one H200.", "single points in four functionals, with PBE0's charges and bond orders, in the DFT code (92 atoms): 63 s on one H200.", "PBE0-D3(BJ) relaxations and vibrations, in the DFT code (46 atoms): 779 s on 16 vCPUs (Intel Xeon).", "single points in four functionals, with PBE0's charges and bond orders, in the DFT code (46 atoms): 483 s on 16 vCPUs (Intel Xeon)."]}